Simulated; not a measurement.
{"formula": "Ba2YCu3O7", "space_group": "Pmmm", "property": "sound speeds, the Debye temperature, and rough estimates of the thermal conductivity", "method": {"name": "Christoffel's equation for sound, starting from the crystal as relaxed in revPBE", "program": "dft", "run_in": "revPBE", "by_quantity": ["Debye temperature, longitudinal speed of sound, transverse speed of sound: revPBE, from the elastic constants"], "in_general": "The elastic constants, from strained cells in the ground state's own method, give the speeds and the Debye temperature. Cahill's model gives the conductivity of a glass, and Slack's formula a rough one for the crystal, with no scattering calculated and the anharmonicity guessed from Poisson's ratio. In our test on 51 measured crystals, with r²SCAN's elastic constants, Slack's was typically off by a factor of 2.6, either way. The ground state's own program gives the stresses. Our own scripts fit the elastic constants to them, and apply the published formulas."}, "values": {"longitudinal_sound_speed_of_a_polycrystal_in_km/s": 5.12, "shear_sound_speed_of_a_polycrystal_in_km/s": 2.84, "Debye_mean_of_the_sound_speeds_in_km/s": 3.11, "highest_sound_speed_in_any_direction_in_km/s": 6.17, "lowest_sound_speed_in_any_direction_in_km/s": 2.39, "acoustic_impedance_of_a_polycrystal_in_MRayl": 31.1, "Debye_temperature_from_the_elastic_constants_in_K": 383, "least_lattice_thermal_conductivity_at_300_K_by_Cahill's_model_in_W/(m_K)": 0.92, "lattice_thermal_conductivity_at_300_K_by_Slack's_formula_in_W/(m_K)": null}, "structure": {"cell": {"a": 3.853, "b": 3.944, "c": 11.986}, "sites": [["Ba", "2q", 0, 0, 0.3203], ["Y", "1a", 0, 0, 0], ["Cu", "1h", 0.5, 0.5, 0.5], ["Cu", "2t", 0.5, 0.5, 0.145], ["O", "1d", 0.5, 0, 0.5], ["O", "2r", 0, 0.5, 0.1189], ["O", "2s", 0.5, 0, 0.1204], ["O", "2t", 0.5, 0.5, 0.3423]], "relaxed_in": "revPBE", "starting_structure": "a measured one from the Crystallography Open Database"}, "notes_on_the_results": {"notes": ["Sound, from the elastic constants by the DFT code's revPBE: in a polycrystal 5.12 km/s lengthwise and 2.84 in shear, from a bulk modulus of 94.1 GPa, a shear modulus of 48.8 GPa and a density of 6.07 g/cm³. Its acoustic impedance is 31.1 MRayl.", "The three waves' speeds in km/s are 5.67, 3.54 and 2.39 along a; 5.89, 3.54 and 2.69 along b; 4.16, 2.69 and 2.39 along c. Over all directions they range from 2.39 to 6.17.", "Debye temperature: 383 K, from a mean speed of 3.11 km/s, which is over the single crystal's directions and weights the slowest waves most.", "Cahill's model gives 0.92 W/(m K) at 300 K for the conductivity that its lattice would have as a glass, which is roughly the least that it could have.", "In revPBE it is a metal, whose electrons carry and scatter heat, so Slack's estimate is left out."]}, "run_times": {"this_calculation": ["revPBE relaxation in a fixed cell for the elastic constants, 6 runs (13 atoms, 1,836 k-points): from 2.4 min (5 steps) to 8.4 min (7 steps) on 16 vCPUs, summing to 29 min."]}}